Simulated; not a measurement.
{"formula": "FeNi3", "space_group": "Pmmm", "property": "magnetic moments under pressure", "method": {"name": "r²SCAN, from cells of slightly less and more volume with the shape and atoms relaxed, at 0 K", "program": "dft", "known_error": "In our tests of r²SCAN on three strongly magnetic metals, the net moment's fall with pressure was within 12% of the measured one in two of them, but three times too small in YFe₂, and in 29 crystals whose d ln m/d ln V was 1 or more, another meta-GGA found no magnetic order in half, and typically differed by a factor of two in the rest."}, "notes": ["The remaining notes are on the crystal's structure and ground state.", "r²SCAN puts the magnetic metals Cr, Fe and Co too low in energy beside many of their compounds, so one that has been made can seem unstable, most of all where that element is among its competing phases.", "r²SCAN can give a metal moments that are too large, or that the real one lacks, and can choose the wrong order."], "structure": {"cell": {"a": 2.484, "b": 3.499, "c": 4.991}, "sites": [["Fe", "1a", 0, 0, 0], ["Ni", "1c", 0, 0, 0.5], ["Ni", "2t", 0.5, 0.5, 0.2561]], "relaxed_in": "r²SCAN", "starting_structure": "a calculated one from the Alexandria database"}, "values": {"log_moment_slope_with_log_volume": 0.52, "hydrostatic_bulk_modulus_GPa": 208}, "ground_state": {"method": "r²SCAN", "program": "dft", "energy_above_hull_meV_per_atom": 57, "magnetic_order": "ferromagnetic"}, "notes_on_the_results": {"notes": ["With 2% less and more volume (steps of 0.02 in ln V), and the shape and atoms relaxed, in the same magnetic order, the pressure changes by +4.36 and −3.96 GPa, which is a bulk modulus of 208 GPa. Each 1% of volume changes a by 0.35%, b by 0.29% and c by 0.36%.", "The integral of the spin density's size, which is 1.47 μB per atom, changes by −1.04% when squeezed and by +1.06% when stretched, so d ln m/d ln V is 0.52. The net moment changes by −0.040 and +0.041 μB per formula unit.", "The remaining notes are on the crystal's structure and ground state.", "The crystal lies 57 meV per atom above another structure of this formula, a measured one (COD 9013941) in space group Pm-3m."]}, "run_times": {"this_property": ["r²SCAN relaxation in a fixed cell, 8 runs (4 atoms, 4,788 k-points, spin-polarised): from 16 s (1 step) to 29 s (3 steps) on 16 vCPUs, summing to 3.1 min."]}}